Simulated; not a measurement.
{"material": "amorphous Pr₀.₇Al₀.₃O₁.₅ on GaN", "family": "amorphous insulators on GaN and silicon carbide", "design": {"channel": "GaN", "host": "Pr", "guest": "Al", "share": 0.3, "nitrogen": 0}, "what": "one periodic stack of amorphous Pr₀.₇Al₀.₃O₁.₅ and GaN(0001), with two interfaces", "formula": "Al12Ga120Pr28H18N120O69", "method": "Quenched from the melt with the learned potential PET-MAD, and partly relaxed in r²SCAN (our DFT code) with the channel's inner planes held. The barriers use this stack's line-up, HSE06 edges for the channel, and dielectric-dependent PBE0 edges for the vibrating glass. The channel is two mirrored halves, whose backs are capped with hydrogen and face each other across a gap.", "check_against_measurements": {"summary": "Barriers for holes were compared with 18 photoemission values from three groups, mostly of simple oxides on GaN. A change of insulator within one group's values was 0.63 eV off, against 1.03 eV for predicting no change, but among the metal oxides alone it was hardly better than predicting no change. Barriers for electrons failed the same check (1.6 eV off, no better than no change), and oxynitrides, the interface's own dipole and the other properties are unchecked.", "properties": {"barrier for holes": {"bar": "missed, with an error in a change of 0.63 eV, where 0.5 was allowed and predicting no change gives 1.03", "least_change_taken_as_resolved": "0.65 eV"}}, "failed": {"barrier for electrons": "an error in a change of 1.63 eV, against a bar of 0.50 and 1.60 for predicting no change"}}, "known_limit": "Against 12 measured cases on GaN and SiC, ten of this method's conduction edges were within about 0.8 eV, as often high as low. MgO's was about 3 eV too low, and that of an oxide of Al and Ti 1.5 eV too high. So a change in the barrier for electrons between insulators was no better than predicting none. Where our DFT code holds a lanthanide's 4f shell in the core, it uses pslibrary's PAW files with an added f projector. That projector was set by agreement with VASP, so a repeat in VASP isn't wholly independent.", "caveats": ["The learned potential treated Pr as La. DFT has Pr with its 4f shell in the core, so the edges leave out any 4f levels.", "By our own rule, a cell is partly crystallised if its cations' strongest Bragg peak is over half a perfect crystal's. Glassy ones have 0.15 to 0.4 of it, and some lie between.", "The hybrid's gaps of these glasses can miss those of real films by about 2 eV either way. Silica's is 9.9 eV against a measured 8.9 (Afanas'ev and Stesmans, 2000), and MgO's barriers on GaN are 2.3 eV for holes and 0.1 for electrons, against a measured 1.2 and 2.8 (Supardan and colleagues, 2019)."], "quench_ps": 13.8, "partly_crystallised": false, "strongest_bragg_peak_of_the_cations": 0.324, "barriers_ev": {"electrons": 2.119, "holes": 0.071}, "r2scan_gap_at_one_k_point_ev": 2.028, "largest_force_left_ev_angstrom": 0.101, "structure_from_learned_potential": {"lattice_angstrom": [[9.567, 5.524, 0.0], [-9.567, 5.524, 0.0], [0.0, 0.0, 46.87]], "sites_fractional": [["Ga", 0.0008, 0.5, 0.5996], ["Ga", 0.1609, 0.831, 0.6009], ["Ga", 0.002, 0.0043, 0.6004], ["Ga", 0.1634, 0.3347, 0.5961], ["Ga", 0.3372, 0.6676, 0.6002], ["Ga", 0.3313, 0.171, 0.5956], ["Ga", 0.5015, 0.5046, 0.5945], ["Ga", 0.6681, 0.8405, 0.5972], ["Ga", 0.4888, 0.9977, 0.6024], ["Ga", 0.6669, 0.3331, 0.5894], ["Ga", 0.8297, 0.6691, 0.5972], ["Ga", 0.8264, 0.1648, 0.5997], ["N", 0.1689, 0.6673, 0.5865], ["N", 0.3259, 0.9989, 0.586], ["N", 0.1636, 0.1682, 0.5837], ["N", 0.3326, 0.5022, 0.5837], ["N", 0.4983, 0.838, 0.5858], ["N", 0.5021, 0.3375, 0.5828], ["N", 0.6668, 0.6716, 0.5837], ["N", 0.8355, 0.0045, 0.5852], ["N", 0.6577, 0.1611, 0.5852], ["N", 0.8347, 0.5018, 0.5845], ["N", 0.9986, 0.8348, 0.5854], ["N", 0.9939, 0.3324, 0.5854], ["Ga", 0.1678, 0.6674, 0.5441], ["Ga", 0.3324, 0.9986, 0.5438], ["Ga", 0.1651, 0.166, 0.5425], ["Ga", 0.3326, 0.501, 0.5424], ["Ga", 0.4992, 0.8338, 0.5438], ["Ga", 0.4986, 0.3336, 0.541], ["Ga", 0.6674, 0.6681, 0.5422], ["Ga", 0.8346, 0.0007, 0.5435], ["Ga", 0.6653, 0.1626, 0.5426], ["Ga", 0.8362, 0.5025, 0.5421], ["Ga", 0.0012, 0.8348, 0.5436], ["Ga", 0.9986, 0.3331, 0.5433], ["N", 0.0, 0.5, 0.5296], ["N", 0.1667, 0.8333, 0.5296], ["N", 0.0, 0.0, 0.5296], ["N", 0.1667, 0.3333, 0.5296], ["N", 0.3333, 0.6667, 0.5296], ["N", 0.3333, 0.1667, 0.5296], ["N", 0.5, 0.5, 0.5296], ["N", 0.6667, 0.8333, 0.5296], ["N", 0.5, 0.0, 0.5296], ["N", 0.6667, 0.3333, 0.5296], ["N", 0.8333, 0.6667, 0.5296], ["N", 0.8333, 0.1667, 0.5296], ["Ga", 0.0, 0.5, 0.4878], ["Ga", 0.1667, 0.8333, 0.4878], ["Ga", 0.0, 0.0, 0.4878], ["Ga", 0.1667, 0.3333, 0.4878], ["Ga", 0.3333, 0.6667, 0.4878], ["Ga", 0.3333, 0.1667, 0.4878], ["Ga", 0.5, 0.5, 0.4878], ["Ga", 0.6667, 0.8333, 0.4878], ["Ga", 0.5, 0.0, 0.4878], ["Ga", 0.6667, 0.3333, 0.4878], ["Ga", 0.8333, 0.6667, 0.4878], ["Ga", 0.8333, 0.1667, 0.4878], ["N", 0.1667, 0.6667, 0.4741], ["N", 0.3333, 1.0, 0.4741], ["N", 0.1667, 0.1667, 0.4741], ["N", 0.3333, 0.5, 0.4741], ["N", 0.5, 0.8333, 0.4741], ["N", 0.5, 0.3333, 0.4741], ["N", 0.6667, 0.6667, 0.4741], ["N", 0.8333, 1.0, 0.4741], ["N", 0.6667, 0.1667, 0.4741], ["N", 0.8333, 0.5, 0.4741], ["N", 0.0, 0.8333, 0.4741], ["N", 1.0, 0.3333, 0.4741], ["Ga", 0.1667, 0.6667, 0.4324], ["Ga", 0.3333, 1.0, 0.4324], ["Ga", 0.1667, 0.1667, 0.4324], ["Ga", 0.3333, 0.5, 0.4324], ["Ga", 0.5, 0.8333, 0.4324], ["Ga", 0.5, 0.3333, 0.4324], ["Ga", 0.6667, 0.6667, 0.4324], ["Ga", 0.8333, 1.0, 0.4324], ["Ga", 0.6667, 0.1667, 0.4324], ["Ga", 0.8333, 0.5, 0.4324], ["Ga", 0.0, 0.8333, 0.4324], ["Ga", 1.0, 0.3333, 0.4324], ["N", 0.0, 0.5, 0.4187], ["N", 0.1667, 0.8333, 0.4187], ["N", 0.0, 0.0, 0.4187], ["N", 0.1667, 0.3333, 0.4187], ["N", 0.3333, 0.6667, 0.4187], ["N", 0.3333, 0.1667, 0.4187], ["N", 0.5, 0.5, 0.4187], ["N", 0.6667, 0.8333, 0.4187], ["N", 0.5, 0.0, 0.4187], ["N", 0.6667, 0.3333, 0.4187], ["N", 0.8333, 0.6667, 0.4187], ["N", 0.8333, 0.1667, 0.4187], ["Ga", 0.0, 0.5, 0.377], ["Ga", 0.1667, 0.8333, 0.377], ["Ga", 0.0, 0.0, 0.377], ["Ga", 0.1667, 0.3333, 0.377], ["Ga", 0.3333, 0.6667, 0.377], ["Ga", 0.3333, 0.1667, 0.377], ["Ga", 0.5, 0.5, 0.377], ["Ga", 0.6667, 0.8333, 0.377], ["Ga", 0.5, 0.0, 0.377], ["Ga", 0.6667, 0.3333, 0.377], ["Ga", 0.8333, 0.6667, 0.377], ["Ga", 0.8333, 0.1667, 0.377], ["N", 0.1667, 0.6667, 0.3633], ["N", 0.3333, 1.0, 0.3633], ["N", 0.1667, 0.1667, 0.3633], ["N", 0.3333, 0.5, 0.3633], ["N", 0.5, 0.8333, 0.3633], ["N", 0.5, 0.3333, 0.3633], ["N", 0.6667, 0.6667, 0.3633], ["N", 0.8333, 1.0, 0.3633], ["N", 0.6667, 0.1667, 0.3633], ["N", 0.8333, 0.5, 0.3633], ["N", 0.0, 0.8333, 0.3633], ["N", 1.0, 0.3333, 0.3633], ["H", 0.3333, 1.0, 0.3416], ["H", 0.1667, 0.1667, 0.3416], ["H", 0.3333, 0.5, 0.3416], ["H", 0.5, 0.8333, 0.3416], ["H", 0.6667, 0.6667, 0.3416], ["H", 0.6667, 0.1667, 0.3416], ["H", 0.8333, 0.5, 0.3416], ["H", 0.0, 0.8333, 0.3416], ["H", 1.0, 0.3333, 0.3416], ["Ga", 0.9984, 0.4948, 0.0142], ["Ga", 0.1674, 0.8324, 0.9989], ["Ga", 0.0057, 0.0005, 0.0017], ["Ga", 0.1681, 0.3331, 0.002], ["Ga", 0.3343, 0.6623, 0.9972], ["Ga", 0.34, 0.167, 0.0007], ["Ga", 0.5045, 0.5014, 0.9988], ["Ga", 0.6757, 0.8307, 0.9976], ["Ga", 0.5062, 0.9991, 0.9977], ["Ga", 0.6758, 0.3314, 0.9974], ["Ga", 0.8385, 0.6616, 0.9999], ["Ga", 0.8322, 0.1607, 0.0031], ["N", 0.169, 0.6651, 0.0139], ["N", 0.3372, 0.9957, 0.0126], ["N", 0.1727, 0.168, 0.0146], ["N", 0.3352, 0.4997, 0.0136], ["N", 0.5035, 0.8299, 0.0109], ["N", 0.5096, 0.3355, 0.0123], ["N", 0.6725, 0.6645, 0.0131], ["N", 0.8357, 0.9958, 0.0146], ["N", 0.6666, 0.1631, 0.0141], ["N", 0.8314, 0.4955, 0.0159], ["N", 0.0031, 0.8321, 0.0138], ["N", 0.9992, 0.3272, 0.0161], ["Ga", 0.1721, 0.6715, 0.0565], ["Ga", 0.3346, 0.9998, 0.0548], ["Ga", 0.1678, 0.1664, 0.0559], ["Ga", 0.3345, 0.5009, 0.0551], ["Ga", 0.5014, 0.8335, 0.0539], ["Ga", 0.5017, 0.3344, 0.0545], ["Ga", 0.667, 0.6667, 0.0548], ["Ga", 0.8328, 0.9978, 0.0558], ["Ga", 0.6655, 0.1663, 0.0554], ["Ga", 0.8282, 0.4994, 0.0573], ["Ga", 0.0004, 0.833, 0.0554], ["Ga", 1.0, 0.3287, 0.0579], ["N", 0.0, 0.5, 0.0691], ["N", 0.1667, 0.8333, 0.0691], ["N", 0.0, 0.0, 0.0691], ["N", 0.1667, 0.3333, 0.0691], ["N", 0.3333, 0.6667, 0.0691], ["N", 0.3333, 0.1667, 0.0691], ["N", 0.5, 0.5, 0.0691], ["N", 0.6667, 0.8333, 0.0691], ["N", 0.5, 0.0, 0.0691], ["N", 0.6667, 0.3333, 0.0691], ["N", 0.8333, 0.6667, 0.0691], ["N", 0.8333, 0.1667, 0.0691], ["Ga", 0.0, 0.5, 0.1108], ["Ga", 0.1667, 0.8333, 0.1108], ["Ga", 0.0, 0.0, 0.1108], ["Ga", 0.1667, 0.3333, 0.1108], ["Ga", 0.3333, 0.6667, 0.1108], ["Ga", 0.3333, 0.1667, 0.1108], ["Ga", 0.5, 0.5, 0.1108], ["Ga", 0.6667, 0.8333, 0.1108], ["Ga", 0.5, 0.0, 0.1108], ["Ga", 0.6667, 0.3333, 0.1108], ["Ga", 0.8333, 0.6667, 0.1108], ["Ga", 0.8333, 0.1667, 0.1108], ["N", 0.1667, 0.6667, 0.1245], ["N", 0.3333, 1.0, 0.1245], ["N", 0.1667, 0.1667, 0.1245], ["N", 0.3333, 0.5, 0.1245], ["N", 0.5, 0.8333, 0.1245], ["N", 0.5, 0.3333, 0.1245], ["N", 0.6667, 0.6667, 0.1245], ["N", 0.8333, 1.0, 0.1245], ["N", 0.6667, 0.1667, 0.1245], ["N", 0.8333, 0.5, 0.1245], ["N", 0.0, 0.8333, 0.1245], ["N", 1.0, 0.3333, 0.1245], ["Ga", 0.1667, 0.6667, 0.1662], ["Ga", 0.3333, 1.0, 0.1662], ["Ga", 0.1667, 0.1667, 0.1662], ["Ga", 0.3333, 0.5, 0.1662], ["Ga", 0.5, 0.8333, 0.1662], ["Ga", 0.5, 0.3333, 0.1662], ["Ga", 0.6667, 0.6667, 0.1662], ["Ga", 0.8333, 1.0, 0.1662], ["Ga", 0.6667, 0.1667, 0.1662], ["Ga", 0.8333, 0.5, 0.1662], ["Ga", 0.0, 0.8333, 0.1662], ["Ga", 1.0, 0.3333, 0.1662], ["N", 0.0, 0.5, 0.1799], ["N", 0.1667, 0.8333, 0.1799], ["N", 0.0, 0.0, 0.1799], ["N", 0.1667, 0.3333, 0.1799], ["N", 0.3333, 0.6667, 0.1799], ["N", 0.3333, 0.1667, 0.1799], ["N", 0.5, 0.5, 0.1799], ["N", 0.6667, 0.8333, 0.1799], ["N", 0.5, 0.0, 0.1799], ["N", 0.6667, 0.3333, 0.1799], ["N", 0.8333, 0.6667, 0.1799], ["N", 0.8333, 0.1667, 0.1799], ["Ga", 0.0, 0.5, 0.2217], ["Ga", 0.1667, 0.8333, 0.2217], ["Ga", 0.0, 0.0, 0.2217], ["Ga", 0.1667, 0.3333, 0.2217], ["Ga", 0.3333, 0.6667, 0.2217], ["Ga", 0.3333, 0.1667, 0.2217], ["Ga", 0.5, 0.5, 0.2217], ["Ga", 0.6667, 0.8333, 0.2217], ["Ga", 0.5, 0.0, 0.2217], ["Ga", 0.6667, 0.3333, 0.2217], ["Ga", 0.8333, 0.6667, 0.2217], ["Ga", 0.8333, 0.1667, 0.2217], ["N", 0.1667, 0.6667, 0.2353], ["N", 0.3333, 1.0, 0.2353], ["N", 0.1667, 0.1667, 0.2353], ["N", 0.3333, 0.5, 0.2353], ["N", 0.5, 0.8333, 0.2353], ["N", 0.5, 0.3333, 0.2353], ["N", 0.6667, 0.6667, 0.2353], ["N", 0.8333, 1.0, 0.2353], ["N", 0.6667, 0.1667, 0.2353], ["N", 0.8333, 0.5, 0.2353], ["N", 0.0, 0.8333, 0.2353], ["N", 1.0, 0.3333, 0.2353], ["H", 0.3333, 1.0, 0.2571], ["H", 0.1667, 0.1667, 0.2571], ["H", 0.3333, 0.5, 0.2571], ["H", 0.5, 0.8333, 0.2571], ["H", 0.6667, 0.6667, 0.2571], ["H", 0.6667, 0.1667, 0.2571], ["H", 0.8333, 0.5, 0.2571], ["H", 0.0, 0.8333, 0.2571], ["H", 1.0, 0.3333, 0.2571], ["O", 0.667, 0.8283, 0.6366], ["Pr", 0.126, 0.0908, 0.8725], ["O", 0.801, 0.1647, 0.6381], ["Pr", 0.8473, 0.8704, 0.6699], ["O", 0.6359, 0.8138, 0.8285], ["Pr", 0.9884, 0.2975, 0.6677], ["O", 0.0406, 0.5533, 0.9059], ["O", 0.7449, 0.4112, 0.7689], ["O", 0.7386, 0.329, 0.961], ["O", 0.5879, 0.3496, 0.891], ["O", 0.4525, 0.2097, 0.7893], ["O", 0.4716, 0.8407, 0.7001], ["Pr", 0.9186, 0.5026, 0.7289], ["O", 0.0326, 0.9533, 0.8343], ["O", 0.1304, 0.8013, 0.6406], ["O", 0.304, 0.649, 0.9581], ["Pr", 0.6693, 0.2078, 0.7991], ["Pr", 0.4424, 0.8846, 0.7486], ["O", 0.7492, 0.1709, 0.9097], ["O", 0.3571, 0.3552, 0.6824], ["O", 0.4066, 0.0037, 0.8831], ["Pr", 0.8739, 0.1407, 0.7384], ["O", 0.2284, 0.8831, 0.7013], ["O", 0.6081, 0.5764, 0.7784], ["O", 0.9188, 0.6267, 0.6863], ["Pr", 0.8158, 0.3826, 0.8748], ["O", 0.1516, 0.7115, 0.8252], ["O", 0.8591, 0.6652, 0.8071], ["Al", 0.4607, 0.1862, 0.8737], ["O", 0.258, 0.9225, 0.7657], ["O", 0.6093, 0.6619, 0.6821], ["O", 0.0432, 0.3868, 0.7626], ["O", 0.4546, 0.9937, 0.6409], ["Pr", 0.2601, 0.721, 0.6786], ["Al", 0.3332, 0.3614, 0.6466], ["Pr", 0.6307, 0.0627, 0.6766], ["O", 0.3463, 0.1691, 0.9619], ["O", 0.3211, 0.1705, 0.9021], ["Pr", 0.5473, 0.6317, 0.7336], ["O", 0.8091, 0.0234, 0.6925], ["Al", 0.5283, 0.6745, 0.6509], ["Pr", 0.8907, 0.8087, 0.9331], ["O", 0.9932, 0.5088, 0.6392], ["O", 0.4864, 0.5156, 0.9603], ["O", 0.3811, 0.7487, 0.8661], ["O", 0.314, 0.4238, 0.738], ["Pr", 0.4527, 0.3966, 0.8146], ["O", 0.018, 0.1667, 0.9137], ["Pr", 0.1678, 0.7477, 0.8763], ["Pr", 0.7976, 0.7607, 0.8549], ["Pr", 0.6434, 0.4581, 0.6745], ["O", 0.6296, 0.4718, 0.7199], ["O", 0.0844, 0.8913, 0.8994], ["Pr", 0.0487, 0.5648, 0.9506], ["O", 0.5295, 0.2084, 0.6872], ["O", 0.7887, 0.9526, 0.8834], ["O", 0.1595, 0.811, 0.9596], ["Al", 0.2078, 0.4995, 0.7468], ["O", 0.0751, 0.2358, 0.7058], ["O", 0.836, 0.3008, 0.7019], ["O", 0.011, 0.0197, 0.9625], ["O", 0.3531, 0.2251, 0.6329], ["Al", 0.572, 0.4998, 0.887], ["O", 0.3412, 0.6496, 0.7652], ["O", 0.1577, 0.5614, 0.716], ["O", 0.4955, 0.5095, 0.6349], ["O", 0.9765, 0.0181, 0.7574], ["Pr", 0.0917, 0.912, 0.7377], ["O", 0.837, 0.147, 0.9631], ["Al", 0.7042, 0.1689, 0.9461], ["O", 0.6125, 0.1993, 0.8499], ["O", 0.7038, 0.6619, 0.9021], ["Al", 0.9637, 0.6102, 0.8245], ["Al", 0.8699, 0.1301, 0.8926], ["O", 0.1262, 0.3203, 0.9633], ["Pr", 0.277, 0.9865, 0.8114], ["O", 0.8753, 0.6408, 0.9625], ["Al", 0.9916, 0.1587, 0.9505], ["Pr", 0.3151, 0.326, 0.9346], ["Pr", 0.3033, 0.0673, 0.6706], ["Al", 0.9705, 0.6493, 0.6508], ["O", 0.8876, 0.6922, 0.7491], ["O", 0.5376, 0.0295, 0.9577], ["O", 0.2694, 0.4379, 0.8183], ["Pr", 0.5073, 0.6953, 0.9301], ["O", 0.3725, 0.6676, 0.6397], ["O", 0.0117, 0.0108, 0.6393], ["O", 0.8227, 0.6504, 0.6364], ["O", 0.4228, 0.495, 0.9014], ["Pr", 0.798, 0.8871, 0.7897], ["Al", 0.7696, 0.5798, 0.7755], ["Pr", 0.5809, 0.9644, 0.8596], ["O", 0.2722, 0.1459, 0.7204], ["O", 0.8985, 0.4264, 0.8231], ["Pr", 0.3246, 0.9991, 0.9317], ["O", 0.9253, 0.6268, 0.8608], ["O", 0.6974, 0.8194, 0.9587], ["Pr", 0.5097, 0.2494, 0.7392], ["O", 0.9263, 0.2368, 0.8622], ["O", 0.6175, 0.1167, 0.7486], ["O", 0.1815, 0.3543, 0.6353], ["O", 0.4661, 0.9444, 0.8109], ["Al", 0.2474, 0.2878, 0.7129], ["O", 0.3443, 0.1848, 0.846], ["Pr", 0.3789, 0.6879, 0.8179], ["O", 0.595, 0.5339, 0.8502], ["O", 0.6516, 0.8578, 0.7537], ["O", 0.8296, 0.1229, 0.7938], ["Pr", 0.0261, 0.3156, 0.8133]]}, "structure_after_r2scan": {"lattice_angstrom": [[9.567, 5.524, 0.0], [-9.567, 5.524, 0.0], [0.0, 0.0, 46.87]], "sites_fractional": [["Ga", 0.9984, 0.4964, 0.5999], ["Ga", 0.1556, 0.8259, 0.601], ["Ga", 0.9988, 0.0036, 0.6006], ["Ga", 0.1609, 0.3336, 0.5966], ["Ga", 0.3339, 0.6675, 0.6013], ["Ga", 0.3274, 0.1676, 0.5965], ["Ga", 0.4992, 0.5039, 0.5954], ["Ga", 0.6662, 0.8394, 0.5977], ["Ga", 0.4859, 0.9981, 0.6037], ["Ga", 0.6658, 0.333, 0.5906], ["Ga", 0.8265, 0.6682, 0.5974], ["Ga", 0.823, 0.1628, 0.6001], ["N", 0.1663, 0.664, 0.5863], ["N", 0.3223, 0.9961, 0.5862], ["N", 0.1617, 0.1675, 0.5838], ["N", 0.331, 0.5024, 0.5842], ["N", 0.4959, 0.8378, 0.5864], ["N", 0.4997, 0.3362, 0.5836], ["N", 0.6634, 0.67, 0.5836], ["N", 0.8323, 0.003, 0.585], ["N", 0.6548, 0.1605, 0.5852], ["N", 0.8334, 0.5015, 0.5843], ["N", 0.9955, 0.8341, 0.5853], ["N", 0.9915, 0.3297, 0.5851], ["Ga", 0.1676, 0.6668, 0.5444], ["Ga", 0.332, 0.9982, 0.5443], ["Ga", 0.1648, 0.166, 0.5429], ["Ga", 0.3324, 0.5012, 0.543], ["Ga", 0.4988, 0.834, 0.5445], ["Ga", 0.4986, 0.3336, 0.5418], ["Ga", 0.667, 0.668, 0.5426], ["Ga", 0.8341, 0.0006, 0.5437], ["Ga", 0.6648, 0.1627, 0.5431], ["Ga", 0.8358, 0.5022, 0.5425], ["Ga", 0.0007, 0.8348, 0.5439], ["Ga", 0.9984, 0.3327, 0.5436], ["N", 0.0, 0.5, 0.5296], ["N", 0.1667, 0.8333, 0.5296], ["N", 0.0, 0.0, 0.5296], ["N", 0.1667, 0.3333, 0.5296], ["N", 0.3333, 0.6667, 0.5296], ["N", 0.3333, 0.1667, 0.5296], ["N", 0.5, 0.5, 0.5296], ["N", 0.6667, 0.8333, 0.5296], ["N", 0.5, 0.0, 0.5296], ["N", 0.6667, 0.3333, 0.5296], ["N", 0.8333, 0.6667, 0.5296], ["N", 0.8333, 0.1667, 0.5296], ["Ga", 0.0, 0.5, 0.4878], ["Ga", 0.1667, 0.8333, 0.4878], ["Ga", 0.0, 0.0, 0.4878], ["Ga", 0.1667, 0.3333, 0.4878], ["Ga", 0.3333, 0.6667, 0.4878], ["Ga", 0.3333, 0.1667, 0.4878], ["Ga", 0.5, 0.5, 0.4878], ["Ga", 0.6667, 0.8333, 0.4878], ["Ga", 0.5, 0.0, 0.4878], ["Ga", 0.6667, 0.3333, 0.4878], ["Ga", 0.8333, 0.6667, 0.4878], ["Ga", 0.8333, 0.1667, 0.4878], ["N", 0.1667, 0.6667, 0.4741], ["N", 0.3333, 1.0, 0.4741], ["N", 0.1667, 0.1667, 0.4741], ["N", 0.3333, 0.5, 0.4741], ["N", 0.5, 0.8333, 0.4741], ["N", 0.5, 0.3333, 0.4741], ["N", 0.6667, 0.6667, 0.4741], ["N", 0.8333, 1.0, 0.4741], ["N", 0.6667, 0.1667, 0.4741], ["N", 0.8333, 0.5, 0.4741], ["N", 0.0, 0.8333, 0.4741], ["N", 1.0, 0.3333, 0.4741], ["Ga", 0.1667, 0.6667, 0.4324], ["Ga", 0.3333, 1.0, 0.4324], ["Ga", 0.1667, 0.1667, 0.4324], ["Ga", 0.3333, 0.5, 0.4324], ["Ga", 0.5, 0.8333, 0.4324], ["Ga", 0.5, 0.3333, 0.4324], ["Ga", 0.6667, 0.6667, 0.4324], ["Ga", 0.8333, 1.0, 0.4324], ["Ga", 0.6667, 0.1667, 0.4324], ["Ga", 0.8333, 0.5, 0.4324], ["Ga", 0.0, 0.8333, 0.4324], ["Ga", 1.0, 0.3333, 0.4324], ["N", 0.0, 0.5, 0.4187], ["N", 0.1667, 0.8333, 0.4187], ["N", 0.0, 0.0, 0.4187], ["N", 0.1667, 0.3333, 0.4187], ["N", 0.3333, 0.6667, 0.4187], ["N", 0.3333, 0.1667, 0.4187], ["N", 0.5, 0.5, 0.4187], ["N", 0.6667, 0.8333, 0.4187], ["N", 0.5, 0.0, 0.4187], ["N", 0.6667, 0.3333, 0.4187], ["N", 0.8333, 0.6667, 0.4187], ["N", 0.8333, 0.1667, 0.4187], ["Ga", 0.0, 0.5, 0.377], ["Ga", 0.1667, 0.8333, 0.377], ["Ga", 0.0, 0.0, 0.377], ["Ga", 0.1667, 0.3333, 0.377], ["Ga", 0.3333, 0.6667, 0.377], ["Ga", 0.3333, 0.1667, 0.377], ["Ga", 0.5, 0.5, 0.377], ["Ga", 0.6667, 0.8333, 0.377], ["Ga", 0.5, 0.0, 0.377], ["Ga", 0.6667, 0.3333, 0.377], ["Ga", 0.8333, 0.6667, 0.377], ["Ga", 0.8333, 0.1667, 0.377], ["N", 0.1667, 0.6667, 0.3633], ["N", 0.3333, 1.0, 0.3633], ["N", 0.1667, 0.1667, 0.3633], ["N", 0.3333, 0.5, 0.3633], ["N", 0.5, 0.8333, 0.3633], ["N", 0.5, 0.3333, 0.3633], ["N", 0.6667, 0.6667, 0.3633], ["N", 0.8333, 1.0, 0.3633], ["N", 0.6667, 0.1667, 0.3633], ["N", 0.8333, 0.5, 0.3633], ["N", 0.0, 0.8333, 0.3633], ["N", 1.0, 0.3333, 0.3633], ["H", 0.3333, 1.0, 0.3416], ["H", 0.1667, 0.1667, 0.3416], ["H", 0.3333, 0.5, 0.3416], ["H", 0.5, 0.8333, 0.3416], ["H", 0.6667, 0.6667, 0.3416], ["H", 0.6667, 0.1667, 0.3416], ["H", 0.8333, 0.5, 0.3416], ["H", 0.0, 0.8333, 0.3416], ["H", 1.0, 0.3333, 0.3416], ["Ga", 0.9989, 0.4966, 0.0127], ["Ga", 0.1696, 0.8351, 0.9986], ["Ga", 0.0066, 0.0026, 0.0014], ["Ga", 0.1695, 0.3348, 0.0017], ["Ga", 0.3364, 0.6639, 0.9968], ["Ga", 0.3408, 0.1696, 0.0004], ["Ga", 0.5061, 0.5032, 0.9986], ["Ga", 0.678, 0.8329, 0.9971], ["Ga", 0.5079, 0.0021, 0.9969], ["Ga", 0.6775, 0.3333, 0.9973], ["Ga", 0.8404, 0.6635, 0.9996], ["Ga", 0.833, 0.1621, 0.0025], ["N", 0.1701, 0.6663, 0.0136], ["N", 0.3395, 0.9988, 0.0125], ["N", 0.1734, 0.1698, 0.0146], ["N", 0.3364, 0.5011, 0.0136], ["N", 0.5054, 0.8324, 0.0106], ["N", 0.5113, 0.3374, 0.0124], ["N", 0.6743, 0.6666, 0.0131], ["N", 0.8369, 0.998, 0.0145], ["N", 0.6681, 0.1646, 0.014], ["N", 0.8323, 0.4972, 0.0159], ["N", 0.0051, 0.8348, 0.0137], ["N", 0.0001, 0.3292, 0.0158], ["Ga", 0.1718, 0.6712, 0.056], ["Ga", 0.3351, 0.0003, 0.0544], ["Ga", 0.1678, 0.1666, 0.0557], ["Ga", 0.3346, 0.501, 0.0549], ["Ga", 0.5017, 0.8341, 0.0534], ["Ga", 0.502, 0.3347, 0.0543], ["Ga", 0.6673, 0.667, 0.0545], ["Ga", 0.8329, 0.998, 0.0555], ["Ga", 0.6655, 0.1662, 0.0551], ["Ga", 0.8287, 0.4995, 0.0569], ["Ga", 0.0006, 0.8335, 0.0551], ["Ga", 1.0, 0.3294, 0.0574], ["N", 0.0, 0.5, 0.0691], ["N", 0.1667, 0.8333, 0.0691], ["N", 0.0, 0.0, 0.0691], ["N", 0.1667, 0.3333, 0.0691], ["N", 0.3333, 0.6667, 0.0691], ["N", 0.3333, 0.1667, 0.0691], ["N", 0.5, 0.5, 0.0691], ["N", 0.6667, 0.8333, 0.0691], ["N", 0.5, 0.0, 0.0691], ["N", 0.6667, 0.3333, 0.0691], ["N", 0.8333, 0.6667, 0.0691], ["N", 0.8333, 0.1667, 0.0691], ["Ga", 0.0, 0.5, 0.1108], ["Ga", 0.1667, 0.8333, 0.1108], ["Ga", 0.0, 0.0, 0.1108], ["Ga", 0.1667, 0.3333, 0.1108], ["Ga", 0.3333, 0.6667, 0.1108], ["Ga", 0.3333, 0.1667, 0.1108], ["Ga", 0.5, 0.5, 0.1108], ["Ga", 0.6667, 0.8333, 0.1108], ["Ga", 0.5, 0.0, 0.1108], ["Ga", 0.6667, 0.3333, 0.1108], ["Ga", 0.8333, 0.6667, 0.1108], ["Ga", 0.8333, 0.1667, 0.1108], ["N", 0.1667, 0.6667, 0.1245], ["N", 0.3333, 1.0, 0.1245], ["N", 0.1667, 0.1667, 0.1245], ["N", 0.3333, 0.5, 0.1245], ["N", 0.5, 0.8333, 0.1245], ["N", 0.5, 0.3333, 0.1245], ["N", 0.6667, 0.6667, 0.1245], ["N", 0.8333, 1.0, 0.1245], ["N", 0.6667, 0.1667, 0.1245], ["N", 0.8333, 0.5, 0.1245], ["N", 0.0, 0.8333, 0.1245], ["N", 1.0, 0.3333, 0.1245], ["Ga", 0.1667, 0.6667, 0.1662], ["Ga", 0.3333, 1.0, 0.1662], ["Ga", 0.1667, 0.1667, 0.1662], ["Ga", 0.3333, 0.5, 0.1662], ["Ga", 0.5, 0.8333, 0.1662], ["Ga", 0.5, 0.3333, 0.1662], ["Ga", 0.6667, 0.6667, 0.1662], ["Ga", 0.8333, 1.0, 0.1662], ["Ga", 0.6667, 0.1667, 0.1662], ["Ga", 0.8333, 0.5, 0.1662], ["Ga", 0.0, 0.8333, 0.1662], ["Ga", 1.0, 0.3333, 0.1662], ["N", 0.0, 0.5, 0.1799], ["N", 0.1667, 0.8333, 0.1799], ["N", 0.0, 0.0, 0.1799], ["N", 0.1667, 0.3333, 0.1799], ["N", 0.3333, 0.6667, 0.1799], ["N", 0.3333, 0.1667, 0.1799], ["N", 0.5, 0.5, 0.1799], ["N", 0.6667, 0.8333, 0.1799], ["N", 0.5, 0.0, 0.1799], ["N", 0.6667, 0.3333, 0.1799], ["N", 0.8333, 0.6667, 0.1799], ["N", 0.8333, 0.1667, 0.1799], ["Ga", 0.0, 0.5, 0.2217], ["Ga", 0.1667, 0.8333, 0.2217], ["Ga", 0.0, 0.0, 0.2217], ["Ga", 0.1667, 0.3333, 0.2217], ["Ga", 0.3333, 0.6667, 0.2217], ["Ga", 0.3333, 0.1667, 0.2217], ["Ga", 0.5, 0.5, 0.2217], ["Ga", 0.6667, 0.8333, 0.2217], ["Ga", 0.5, 0.0, 0.2217], ["Ga", 0.6667, 0.3333, 0.2217], ["Ga", 0.8333, 0.6667, 0.2217], ["Ga", 0.8333, 0.1667, 0.2217], ["N", 0.1667, 0.6667, 0.2353], ["N", 0.3333, 1.0, 0.2353], ["N", 0.1667, 0.1667, 0.2353], ["N", 0.3333, 0.5, 0.2353], ["N", 0.5, 0.8333, 0.2353], ["N", 0.5, 0.3333, 0.2353], ["N", 0.6667, 0.6667, 0.2353], ["N", 0.8333, 1.0, 0.2353], ["N", 0.6667, 0.1667, 0.2353], ["N", 0.8333, 0.5, 0.2353], ["N", 0.0, 0.8333, 0.2353], ["N", 1.0, 0.3333, 0.2353], ["H", 0.3333, 1.0, 0.2571], ["H", 0.1667, 0.1667, 0.2571], ["H", 0.3333, 0.5, 0.2571], ["H", 0.5, 0.8333, 0.2571], ["H", 0.6667, 0.6667, 0.2571], ["H", 0.6667, 0.1667, 0.2571], ["H", 0.8333, 0.5, 0.2571], ["H", 0.0, 0.8333, 0.2571], ["H", 1.0, 0.3333, 0.2571], ["O", 0.6655, 0.8219, 0.6366], ["Pr", 0.1409, 0.0991, 0.8737], ["O", 0.7923, 0.1607, 0.6379], ["Pr", 0.8461, 0.8687, 0.6706], ["O", 0.6322, 0.8119, 0.8293], ["Pr", 0.9813, 0.2834, 0.6681], ["O", 0.0477, 0.5709, 0.9041], ["O", 0.7488, 0.4245, 0.7692], ["O", 0.7446, 0.3329, 0.9614], ["O", 0.605, 0.36, 0.8918], ["O", 0.4633, 0.2259, 0.7906], ["O", 0.4455, 0.89, 0.7026], ["Pr", 0.9163, 0.5017, 0.7285], ["O", 0.082, 0.9315, 0.8413], ["O", 0.1145, 0.7779, 0.6391], ["O", 0.3092, 0.651, 0.9579], ["Pr", 0.6827, 0.2263, 0.7997], ["Pr", 0.4536, 0.9017, 0.7532], ["O", 0.7612, 0.1805, 0.909], ["O", 0.3498, 0.3469, 0.6826], ["O", 0.4106, 0.0158, 0.8828], ["Pr", 0.8719, 0.1427, 0.7391], ["O", 0.1561, 0.8805, 0.695], ["O", 0.6201, 0.5992, 0.7791], ["O", 0.8891, 0.5958, 0.6849], ["Pr", 0.827, 0.394, 0.8735], ["O", 0.1554, 0.7066, 0.824], ["O", 0.8691, 0.6849, 0.806], ["Al", 0.4741, 0.1999, 0.8738], ["O", 0.2707, 0.9399, 0.7666], ["O", 0.5941, 0.6687, 0.684], ["O", 0.0415, 0.3996, 0.7619], ["O", 0.4505, 0.0015, 0.6419], ["Pr", 0.2498, 0.7427, 0.6791], ["Al", 0.3263, 0.3593, 0.647], ["Pr", 0.6323, 0.0771, 0.6781], ["O", 0.346, 0.1776, 0.962], ["O", 0.3353, 0.1881, 0.9024], ["Pr", 0.5389, 0.6331, 0.7353], ["O", 0.8076, 0.0257, 0.6921], ["Al", 0.5209, 0.6759, 0.6515], ["Pr", 0.8983, 0.8127, 0.9334], ["O", 0.979, 0.4909, 0.639], ["O", 0.4887, 0.5179, 0.9605], ["O", 0.3828, 0.7614, 0.867], ["O", 0.3088, 0.4352, 0.7371], ["Pr", 0.4617, 0.4099, 0.8154], ["O", 0.0271, 0.1748, 0.9132], ["Pr", 0.1681, 0.7685, 0.8738], ["Pr", 0.8024, 0.7669, 0.8545], ["Pr", 0.6368, 0.4671, 0.6763], ["O", 0.622, 0.4811, 0.7226], ["O", 0.0992, 0.9071, 0.9038], ["Pr", 0.0589, 0.576, 0.9491], ["O", 0.5418, 0.2272, 0.6887], ["O", 0.8081, 0.9697, 0.8797], ["O", 0.1699, 0.8189, 0.9597], ["Al", 0.2072, 0.5144, 0.7465], ["O", 0.0738, 0.2303, 0.7068], ["O", 0.8362, 0.2961, 0.7021], ["O", 0.0104, 0.0222, 0.9623], ["O", 0.3417, 0.2205, 0.6335], ["Al", 0.5858, 0.5081, 0.8876], ["O", 0.3448, 0.6589, 0.7653], ["O", 0.1583, 0.5791, 0.7158], ["O", 0.4884, 0.5097, 0.6359], ["O", 0.9759, 0.023, 0.7597], ["Pr", 0.0945, 0.9232, 0.7401], ["O", 0.8384, 0.1485, 0.9628], ["Al", 0.7096, 0.1752, 0.9451], ["O", 0.6187, 0.2059, 0.8498], ["O", 0.7152, 0.6749, 0.9016], ["Al", 0.968, 0.6218, 0.8236], ["Al", 0.8832, 0.1439, 0.8909], ["O", 0.128, 0.3227, 0.9632], ["Pr", 0.2988, 0.006, 0.813], ["O", 0.8841, 0.6449, 0.9629], ["Al", 0.9933, 0.1617, 0.9498], ["Pr", 0.3158, 0.3339, 0.9343], ["Pr", 0.3136, 0.0884, 0.6745], ["Al", 0.9536, 0.63, 0.6504], ["O", 0.8952, 0.698, 0.7475], ["O", 0.5408, 0.0371, 0.957], ["O", 0.2734, 0.4441, 0.8178], ["Pr", 0.5119, 0.6972, 0.93], ["O", 0.3662, 0.6745, 0.6412], ["O", 0.0024, 0.0143, 0.6391], ["O", 0.8113, 0.6426, 0.6362], ["O", 0.4354, 0.503, 0.9013], ["Pr", 0.7835, 0.8867, 0.7886], ["Al", 0.7777, 0.595, 0.7746], ["Pr", 0.5867, 0.9711, 0.8584], ["O", 0.283, 0.1577, 0.7231], ["O", 0.8971, 0.4355, 0.8221], ["Pr", 0.3277, 0.0099, 0.9309], ["O", 0.9257, 0.6334, 0.8597], ["O", 0.7038, 0.8233, 0.9587], ["Pr", 0.5195, 0.2596, 0.7411], ["O", 0.9437, 0.2576, 0.8617], ["O", 0.6344, 0.1343, 0.7506], ["O", 0.1767, 0.3557, 0.6356], ["O", 0.4787, 0.9519, 0.8106], ["Al", 0.2466, 0.2912, 0.7143], ["O", 0.3576, 0.2057, 0.8468], ["Pr", 0.3732, 0.6901, 0.8194], ["O", 0.6094, 0.5392, 0.8508], ["O", 0.6556, 0.8703, 0.7511], ["O", 0.8335, 0.1279, 0.7955], ["Pr", 0.0302, 0.3303, 0.8123]]}, "definitions": "The barrier for holes is the channel's valence edge less the insulator's, and that for electrons is the insulator's conduction edge less the channel's. By our own rule, the glass's valence edge passes over one filled level for every 20 anions, which in oxides usually puts it 0.2 to 0.7 eV under the highest, and with nitrogen can put it further. Its conduction edge passes over up to as many empty levels that are spread over fewer than ten atoms.", "run_times": ["r²SCAN and HSE06 on the channel's crystal in our DFT code (4 atoms): 11 s on 16 vCPUs (Intel Xeon).", "melt, quench and vibrations of the glass with PET-MAD, 6 runs (100 atoms): 1,704 to 2,248 s each on 4 vCPUs (AMD EPYC).", "r²SCAN relaxation of the glass in our DFT code, 6 runs (100 atoms): 174 to 504 s each on 16 vCPUs (AMD EPYC).", "levels of the glass in our DFT code, once with HSE06 and twice with dielectric-dependent PBE0, 6 runs (100 atoms): 369 to 970 s each on 16 vCPUs (AMD EPYC, Intel Xeon).", "melt and quench of the insulator on the channel with PET-MAD, 10 runs (277 atoms): 796 to 1,995 s each on 16 vCPUs (AMD EPYC).", "r²SCAN relaxation of the stack in our DFT code, 10 runs (367 atoms): 469 to 1,145 s each on 16 vCPUs (Intel Xeon)."]}